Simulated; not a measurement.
{"formula": "CaSnSiO5", "space_group": "C2/c", "property": "a first look at the mean thermal expansion and, from orthorhombic up, each axis's", "method": {"name": "quasi-harmonic phonons in a learned potential, starting from the crystal as relaxed in r²SCAN", "program": "the learned potential PET-OMAD", "settings": {"potential": "PET-OMAD"}, "in_general": "The potential, not DFT, relaxes the crystal, whose phonons are calculated with it pulled and pushed. Grüneisen's relation gives the expansion, at the volume of 0 K. A potential's phonons can change erratically with strain. Which axis expands most is often wrong. The potential gives the forces and stresses. Our own scripts relax the crystal and take its compliance and force constants by finite differences, phonopy interpolates those, and the scripts sum over the modes."}, "caution": "Some of these results are doubtful; see the notes after them.", "structure": {"cell": {"a": 6.696, "b": 8.902, "c": 7.172, "beta": 113.5}, "sites": [["Ca", "4e", 0, 0.3369, 0.25], ["Sn", "4a", 0, 0, 0], ["Si", "4e", 0, 0.6813, 0.25], ["O", "4e", 0, 0.0876, 0.25], ["O", "8f", 0.1093, 0.2131, 0.628], ["O", "8f", 0.1752, 0.4334, 0.9123]], "relaxed_in": "r²SCAN", "starting_structure": "a measured one from the Crystallography Open Database"}, "values": {"mean_linear_thermal_expansion_at_300_K_by_a_learned_potential_in_10⁻⁶/K": null, "mean_linear_thermal_expansion_from_300_to_1000_K_by_a_learned_potential_in_10⁻⁶/K": null, "mean_Grüneisen_parameter_at_300_K_by_a_learned_potential": null, "thermal_pressure_coefficient_at_300_K_by_a_learned_potential_in_MPa/K": null, "Reuss_bulk_modulus_at_300_K_by_a_learned_potential_in_GPa": null, "heat_capacity_at_constant_pressure_at_300_K_by_a_learned_potential_in_J/(K·mol_of_atoms)": null, "thermal_expansion_along_a_at_300_K_by_a_learned_potential_in_10⁻⁶/K": null, "thermal_expansion_along_b_at_300_K_by_a_learned_potential_in_10⁻⁶/K": null, "thermal_expansion_along_c_at_300_K_by_a_learned_potential_in_10⁻⁶/K": null}, "notes_on_the_results": {"notes": ["Thermal expansion, quasi-harmonic to first order, in the learned potential PET-OMAD, which learned PBEsol: not settled, since on a structure that the potential relaxed and DFT didn't, the crystal's phonons, averaged over its pulls and pushes, have an imaginary mode of 37i cm⁻¹ at q = (0, 0.42, 0.05), which has 79% of its kinetic energy on Ca. It may be unstable, or turn so under a slight strain, but a potential can also invent such a mode. Here q is in the reciprocal axes of the conventional cell."]}, "run_times": {"this_calculation": ["The learned potential PET-OMAD, relaxation (16 atoms): 12 s on 4 vCPUs (AMD EPYC).", "The learned potential PET-OMAD, relaxation, and quasi-harmonic phonons in supercells (16-atom unit cell): 1.9 min on 4 vCPUs (AMD EPYC).", "Together these used 8.6 vCPU-minutes."]}}